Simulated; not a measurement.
{"formula": "CsClO4", "space_group": "F-43m", "property": "elastic stiffness", "method": {"name": "r²SCAN, from the stresses under strains of about 1% with the atoms relaxed, at 0 K", "program": "dft", "known_error": "In our tests of r²SCAN on semiconductors and insulators without moments, the bulk modulus was typically 6% from the measured one (167 crystals), and the shear modulus 4%, mostly too high (57)."}, "notes": ["The constants are the independent ones, in Voigt's notation.", "The first three moduli are a polycrystal's, as Hill's means of Reuss's and Voigt's bounds, and they give the sound speeds and the Debye temperature. The hydrostatic bulk modulus is a single crystal's, in the limit of zero pressure. The minimum conductivity is Cahill's estimate of what vibrations alone would carry in the same solid fully disordered, at high temperature, and isn't the crystal's.", "An elastically stable crystal can still have unstable vibrations.", "The remaining notes are on the crystal's structure and ground state.", "A real form can lie above another if it is made at high pressure or temperature. DFT can also misrank two forms, as r²SCAN puts rutile above anatase, and hcp Co above bcc.", "The gap in r²SCAN is typically 20 to 30% too narrow, by our tests."], "caution": "The crystal's structure or ground state is in some doubt; see the notes after the results.", "structure": {"cell": {"a": 7.895}, "sites": [["Cs", "4a", 0, 0, 0], ["Cl", "4b", 0.5, 0.5, 0.5], ["O", "16e", 0.3939, 0.3939, 0.3939]], "relaxed_in": "r²SCAN", "starting_structure": "a calculated one from the Materials Project"}, "values": {"bulk_modulus_GPa": 13.6, "shear_modulus_GPa": 7.1, "young_modulus_GPa": 18.2, "poisson_ratio": 0.28, "elastically_stable": true, "elastic_constants_GPa": {"C11": 29.5, "C12": 5.6, "C44": 5.0}, "density_g_per_cm3": 3.14, "hydrostatic_bulk_modulus_GPa": 13.6, "bulk_modulus_bounds_GPa": [13.6, 13.6], "shear_modulus_bounds_GPa": [6.5, 7.8], "universal_anisotropy_index": 1.0, "bulk_over_shear_modulus": 1.9, "young_moduli_along_x_y_z_GPa": [27.7, 27.7, 27.7], "linear_compressibilities_along_x_y_z_per_TPa": [24.6, 24.6, 24.6], "longitudinal_sound_speed_km_per_s": 2.71, "transverse_sound_speed_km_per_s": 1.51, "mean_sound_speed_km_per_s": 1.68, "debye_temperature_K": 183, "minimum_lattice_thermal_conductivity_W_per_m_K": 0.43}, "measured": ["Measured on CsClO4 (Pnma): bulk modulus 15 GPa.", "Measured on CsClO4 (H0_2, Pnma): density 3.327 g/cm³.", "Measured on CsClO4 (Pnma): density 3.327 g/cm³ (298 K)."], "ground_state": {"method": "r²SCAN", "program": "dft", "energy_above_hull_meV_per_atom": 32, "magnetic_order": "none"}, "notes_on_the_results": {"notes": ["The remaining notes are on the crystal's structure and ground state.", "Another structure of this formula, one from the Materials Project in space group Pnma, lies 15 meV per atom below the crystal."]}, "run_times": {"this_property": ["r²SCAN relaxation in a fixed cell for the elastic constants, 2 runs (6 atoms, 6×6×6 k-mesh): 15 s (5 steps) and 16 s (4 steps) on 4 vCPUs (Intel Xeon)."]}}